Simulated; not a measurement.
{"fragment": "Al(CH3)ClF", "formula": "AlCH3ClF", "face": "RhAl(110)", "about": "Part of a network of reactions for the thermal atomic layer deposition of RhAl on itself. The slab was cut from the crystal at rev-vdW-DF2's lattice (a = 2.990 Å), and is 6.4 Å thick, with its lowest 50% of atoms held and Al and Rh outermost. In rev-vdW-DF2 it had the lowest surface energy of 8 endings of 5 low-index faces that aren't polar, each in its smallest cell, at chemical potentials midway between those of the film's equilibria with its two neighbouring solids. In rev-vdW-DF2's tests of this slab with Cl, CO and an adatom, a finer k-mesh than the energies' moved an energy of adsorption by up to 0.04 eV (2.3%), a wider cell (where the site was the same) by 0.009 eV (0.5%), and more held layers by 0.06 eV (3.7%), where the percentages are of those energies' mean size.", "method": "Plane-wave PAW DFT. rev-vdW-DF2 made the structures and vibrations, from starts that learned potentials proposed, and r²SCAN+rVV10, optB88-vdW and RPBE are single points on those structures. optB88-vdW is close kin to rev-vdW-DF2, so their agreement shows little, and RPBE has no dispersion, so it binds large fragments too weakly. A star marks what is adsorbed. Each fragment is alone in its cell on a clean face, where a film that grows is crowded and rough. Energies are electronic, with no zero-point energy unless they say so. The slab is Al32Rh32, with its lowest 32 atoms held, in a cell of 1.01 nm² by 25 Å, with a dipole correction. Its k-mesh is 2×2 shifted for structures and 3×3 for energies, which are extrapolated from a Gaussian smearing of 0.2 eV. Each energy had a search for lower electronic states. rev-vdW-DF2's also tested for a magnet, and the other methods have spin only where it found one. Free molecules and solids were relaxed in rev-vdW-DF2 too, in cells and meshes of their own, and each method has one cutoff for them and the slab. Atoms count as bonded within 1.22 times the sum of their covalent radii plus 0.1 Å, and hollows of different stacking aren't told apart. Wavenumbers are with the slab held still, so by the reduced mass the stretch of a bond to one of its atoms is too low, by up to about half where that atom is much the lighter.", "search": "The learned potential PET-MAD relaxed 112 starts, which were made by docking it at random sites. It then tried 64 changes to the lowest. Another learned potential relaxed 144 more starts. DFT relaxed 5 of the proposed structures.", "known_errors": ["Against 9 binding energies of H, O and small molecules on Ru, Rh and Ir, derived from measurements, the mean absolute error was 0.33 eV (29% of the mean size) in rev-vdW-DF2, 0.49 (43%) in r²SCAN+rVV10, 0.33 (29%) in optB88-vdW and 0.29 (25%) in RPBE. In rev-vdW-DF2, all of them were too strong. RPBE's error is mostly that of NH₃ and two alkanes, which it binds too weakly or not at all. In rev-vdW-DF2, 7 differences between them of over 0.2 eV (0.61 on average) were 25% off, and 100% had the right sign. So rev-vdW-DF2 missed our pass mark (0.2 eV and 25%, with differences under 50% off and 85% right in sign). Trends between faces are barely tested. No measured case had a halogen, a precursor or a large ligand, or was on Mo or a compound.", "In all 26 whole reactions that were checked against tabulated enthalpies (of metal halides, carbonyls and RuO₄), all four methods put the way from the gaseous precursor to the film too far uphill, by a mean 1.6 to 1.9 eV a molecule (47% to 57% of the mean size). Their spread doesn't show this error, and how it's shared among the steps is unknown.", "A random 75 early fragments were searched again, about three times as hard and from another seed. In rev-vdW-DF2 that found a state over 0.1 eV lower (3% of a mean formation energy) in 6 of them, by at most 0.8 eV. The larger ones among them had had about 50 to 65 starts on PET-MAD, where later ones have 112."], "first_starts_that_became_something_else_on_PET-MAD": {"Al(CH3)F* + Cl*": 18, "AlClF* + CH3*": 1}, "adsorption_energy_eV": {"reaction": "Al(CH3)ClF(g) → Al(CH3)ClF*", "rev-vdW-DF2": -1.89, "r²SCAN+rVV10": -2.15, "optB88-vdW": -1.92, "RPBE": -0.99, "range": "1.16 eV, 67% of their mean size (0.26 eV without RPBE)", "signs": "agree"}, "formation_energy_eV": {"reaction": "Al(solid) + CH4(g) + HCl(g) + HF(g) → Al(CH3)ClF* + 1.5 H2(g)", "rev-vdW-DF2": -3.69, "r²SCAN+rVV10": -3.94, "optB88-vdW": -3.98, "RPBE": -2.64, "range": "1.34 eV, 38% of their mean size (0.29 eV without RPBE)", "signs": "agree"}, "desorption": {"about": "Whole, by detailed balance with an ideal gas, assuming that every collision sticks with no barrier, on 15 sites a nm². It may react sooner. The adsorbate's atoms vibrate harmonically on a rigid slab, with imaginary modes and those under 50 cm⁻¹ raised to that, which understates the entropy of what is loosely bound.", "°C": [200, 300, 400], "rev-vdW-DF2_zero_point_change_on_adsorbing_eV": 0.01, "free_energy_of_adsorption_at_10_Pa_eV": {"rev-vdW-DF2": [-0.54, -0.26, 0.0], "r²SCAN+rVV10": [-0.79, -0.52, -0.25], "optB88-vdW": [-0.56, -0.29, -0.02], "RPBE": [0.37, 0.64, 0.91]}, "log10_rate_constant_per_s": {"rev-vdW-DF2": [-1.8, 1.6, 3.9], "r²SCAN+rVV10": [-4.5, -0.7, 1.9], "optB88-vdW": [-2.1, 1.3, 3.7], "RPBE": [7.9, 9.5, 10.7], "range": [12.4, 10.2, 8.8], "range_without_RPBE": [2.7, 2.3, 2.0]}}, "in_rev-vdW-DF2": {"bonded": "Al to 1 Al and 1 Rh; Cl to 1 Rh; F to 1 Al", "bonds_to_the_slab_Å": {"Al1–Rh(s)": [2.48], "Al1–Al(s)": [2.85], "Cl6–Rh(s)": [2.56], "F7–Al(s)": [1.89]}, "own_bonds_Å": {"Al1–C2": 1.95, "C2–H3": 1.1, "C2–H4": 1.1, "C2–H5": 1.1, "Al1–Cl6": 2.3, "Al1–F7": 1.84}, "bader_charge_e": -0.14, "bader_charges_e": {"Al1": 2.21, "C2": -0.71, "H3": 0.0, "H4": 0.0, "H5": 0.01, "Cl6": -0.7, "F7": -0.95}, "work_function_eV": {"clean": 5.05, "with_it": 5.16}, "d_band_centre_of_the_bonded_atoms_when_clean_eV": -1.61, "largest_move_of_a_slab_atom_Å": 0.21, "wavenumbers_cm-1": "50 68 78 105 108 160 172 200 228 314 339 461 641 658 659 1168 1393 1400 2932 3012 3015", "poses_and_their_eV_above_it_on_the_structures_mesh": [["Al to 1 Al and 1 Rh; Cl to 1 Rh; F to 1 Al", 0.0], ["Al to 2 Al and 1 Rh; Cl to 1 Al; F to 1 Al", 0.1], ["Al to 2 Al and 2 Rh; C to 1 Rh; F to 1 Al", 0.27]], "structure_Å": "Al1 0.00 0.00 2.19; C2 -0.86 -0.59 3.84; H3 -0.98 -1.68 3.84; H4 -1.86 -0.14 3.94; H5 -0.26 -0.30 4.73; Cl6 0.64 2.20 2.41; F7 1.74 -0.59 2.07; Al(s) 1.96 -0.57 0.20; Rh(s) -0.69 -0.48 -0.14; Rh(s) 1.05 1.94 -0.10"}, "doubts": ["Some of these results are doubtful; see the notes after them."], "notes_on_the_results": {"doubts": ["In DFT 1 of its 5 starts didn't stay whole, and the lowest of those became Al(CH3)F* + Cl*, so this minimum may be a high and short-lived one, whose energy is no guide to how strongly the face binds it."]}, "run_times": ["a search for a fragment's poses with the learned potential PET-MAD (71 atoms): 351 s on 16 vCPUs (AMD EPYC).", "relaxations with a learned potential, and not DFT (71 atoms): 30 s on one shared H100.", "rev-vdW-DF2 relaxation of a slab, 6 runs (64 to 71 atoms): 21 to 256 s each on 16 vCPUs (AMD EPYC, Intel Xeon).", "rev-vdW-DF2 single point on a slab, with a search for lower electronic states, 4 runs (64 to 71 atoms): 12 to 502 s each on 16 vCPUs (AMD EPYC, Intel Xeon).", "r²SCAN+rVV10 single point on a slab, with a search for lower electronic states, 2 runs (64 to 71 atoms): 72 to 230 s each on 16 vCPUs (AMD EPYC, Intel Xeon).", "optB88-vdW single point on a slab, with a search for lower electronic states, 2 runs (64 to 71 atoms): 21 to 30 s each on 16 vCPUs (AMD EPYC).", "RPBE single point on a slab, with a search for lower electronic states, 2 runs (64 to 71 atoms): 18 to 35 s each on 16 vCPUs (AMD EPYC, Intel Xeon).", "rev-vdW-DF2 force constants of an adsorbate by finite differences in the DFT code, 2 runs (71 atoms): 254 to 379 s each on 16 vCPUs (AMD EPYC, Intel Xeon)."]}